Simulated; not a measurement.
{"formula": "CsGdBeTe3", "space_group": "Cmcm", "property": "effective masses", "method": {"name": "r²SCAN+rVV10 without spin–orbit coupling or phonons, as the bare bands' conductivity masses, averaged over each edge's carriers at 300 K", "program": "The DFT code and BoltzTraP2 26.3.1", "known_error": "We have no test on magnets, whose masses depend strongly on the functional."}, "notes": ["A carrier's mass is the harmonic mean over directions.", "The distance to the next band is the least at one k-point, among the states within 0.1 eV of the edge.", "Spin–orbit coupling on its heavy atoms can change the masses markedly.", "The moments are held in their order, which a real crystal may have lost at 300 K. Another order, even of nearly the same energy, can halve or double a heavy mass.", "The remaining notes are on the crystal's structure and ground state.", "The gap in r²SCAN+rVV10 is typically 20 to 30% too narrow, by our tests.", "With spin–orbit coupling a gap in r²SCAN+rVV10 is usually too narrow, so it needn't be nearer the real one than the gap without.", "r²SCAN+rVV10 can choose the wrong magnetic order, or give one to a crystal that really has none."], "caution": "The crystal's structure or ground state is in some doubt; see the notes after the results.", "values": {"electron_mass_mₑ": 0.79, "electron_masses_by_direction_mₑ": {"along a": 0.4, "along c": 1.4, "along b": 1.7}, "electron_density_of_states_mass_mₑ": 0.86, "effective_density_of_conduction_states_at_300_K_per_cm3": 2e+19, "distance_to_the_next_conduction_band_of_its_spin_eV": 0.12, "hole_mass_mₑ": 0.52, "hole_masses_by_direction_mₑ": {"along a": 0.2, "along c": 2.4, "along b": 3.0}, "hole_density_of_states_mass_mₑ": 0.98, "effective_density_of_valence_states_at_300_K_per_cm3": 2.4e+19, "distance_to_the_next_valence_band_of_its_spin_eV": 0.02}, "structure": {"cell": {"a": 4.31, "b": 16.76, "c": 11.647}, "sites": [["Cs", "4c", 0, 0.2619, 0.25], ["Gd", "4a", 0, 0, 0], ["Be", "4c", 0, 0.5412, 0.25], ["Te", "4c", 0, 0.9488, 0.25], ["Te", "8f", 0, 0.3787, 0.5723]], "relaxed_in": "r²SCAN+rVV10", "starting_structure": "a calculated one, made by putting other elements into a structure from the Materials Project or the Crystallography Open Database and relaxing it with the learned potential PET-OMat"}, "ground_state": {"method": "r²SCAN+rVV10", "program": "dft", "energy_above_hull_meV_per_atom": 29, "magnetic_order": "antiferromagnetic"}, "notes_on_the_results": {"notes": ["The magnetic cell is twice as large as the crystal's primitive cell. That folds the bands, so the next band can be the same one, brought from another wavevector.", "The remaining notes are on the crystal's structure and ground state.", "The ground state's band edges weren't searched for again with spin–orbit coupling, so its gap with that may be too wide."]}, "run_times": {"this_property": ["r²SCAN+rVV10 single point with band energies, 6 runs (24 atoms, 72 k-points, spin-polarised): from 1.7 min (bands at 24 k-points) to 5.8 min (bands at 263 k-points) on 16 vCPUs (Intel Xeon), summing to 28 min.", "BoltzTraP2, band interpolation and Boltzmann transport (24 atoms, 40 bands, 676 irreducible k-points): 16 s on 4 vCPUs (AMD EPYC).", "Together these used 7.6 vCPU-hours."]}}